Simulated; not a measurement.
{"series": "added Br (2/3 for each (1×1) cell), on bare (110) faces of the class: compound semiconductor", "what_changes": "the material, and with it the slab's cell and thickness", "about": "These values are gathered from the members' own records, and the series may have further members that aren't given here. A pair of members is compared in the methods that have both. The methods disagree on it if two put it in opposite orders, each by more than any stated margin, and it's otherwise too close to tell if one is within that margin. Signs are counted likewise. A percentage is null where the mean size is within the margin. Agreement between methods doesn't show that they're right.", "quantities": [{"quantity": "the mean energy of 1/2 Br₂(g) → Br(surface), in eV", "methods_and_checks": ["r²SCAN+rVV10, on the lowest structures that a search on learned potentials and DFT's relaxations found. A mean or a change counts from the starting surface. RPBE, rev-vdW-DF2 and HSE06 are single points on the r²SCAN+rVV10 structures and lattice, and of those only rev-vdW-DF2 has dispersion. The cell keeps the untreated lattice, so a modified layer can be strained. Energies have no zero-point, thermal or spin–orbit terms, and none is a barrier. Against measurements, r²SCAN+rVV10 overbound atoms on metals by a mean 12% of their bonds (28% for halogens), where RPBE erred by 5%, and its shifts of levels were off by 38%. Both missed our marks. No binding energy was checked on a semiconductor."], "members": [{"member": "bare GaAs(110), at 3.0 per nm²", "note": "Back bonds broken in the cell: 4. Added atoms that lie beneath a neighbour: 0. Atoms other than H, N, O, S and halogens that lie over 1.2 Å from the starting places that they best match: 1 As (up to 3.0 Å) and 1 Ga (up to 3.5 Å; 1 lifted by over 1.5 Å, and at most 1.8). New bonds among the surface's own atoms: 2 As–As and 1 As–Ga.", "r²SCAN+rVV10": -1.75, "RPBE": -1.23, "rev-vdW-DF2": -1.58, "HSE06": -1.49}, {"member": "bare InP(110), at 2.7 per nm²", "note": "Back bonds broken in the cell: 4. Added atoms that lie beneath a neighbour: 0. Atoms other than H, N, O, S and halogens that lie over 1.2 Å from the starting places that they best match: 1 In (up to 3.5 Å; 1 lifted by over 1.5 Å, and at most 1.7) and 1 P (up to 3.2 Å). New bonds among the surface's own atoms: 2 P–P and 1 In–P.", "r²SCAN+rVV10": -1.82, "RPBE": -1.33, "rev-vdW-DF2": -1.65, "HSE06": -1.56}], "agreement": {"margin": 0.03, "all methods": {"on_each_member's_sign": {"agree": 2, "disagree": 0}, "on_each_pair's_order": {"agree": 1, "disagree": 0}}, "RPBE against r²SCAN+rVV10": {"on_each_member's_sign": {"agree": 2, "disagree": 0}, "on_each_pair's_order": {"agree": 1, "disagree": 0}, "mean_difference": 0.505, "mean_absolute_difference_as_percent_of_the_mean_size": 28.3, "mean_absolute_difference_in_changes_between_members_as_percent_of_their_mean_size": 42.9}, "rev-vdW-DF2 against r²SCAN+rVV10": {"on_each_member's_sign": {"agree": 2, "disagree": 0}, "on_each_pair's_order": {"agree": 1, "disagree": 0}, "mean_difference": 0.17, "mean_absolute_difference_as_percent_of_the_mean_size": 9.5, "mean_absolute_difference_in_changes_between_members_as_percent_of_their_mean_size": 0.0}, "HSE06 against r²SCAN+rVV10": {"on_each_member's_sign": {"agree": 2, "disagree": 0}, "on_each_pair's_order": {"agree": 1, "disagree": 0}, "mean_difference": 0.26, "mean_absolute_difference_as_percent_of_the_mean_size": 14.6, "mean_absolute_difference_in_changes_between_members_as_percent_of_their_mean_size": 0.0}}}, {"quantity": "the rise of the vacuum level over the slab's inside, in eV", "methods_and_checks": ["r²SCAN+rVV10, on the lowest structures that a search on learned potentials and DFT's relaxations found. A mean or a change counts from the starting surface. RPBE, rev-vdW-DF2 and HSE06 are single points on the r²SCAN+rVV10 structures and lattice, and of those only rev-vdW-DF2 has dispersion. The cell keeps the untreated lattice, so a modified layer can be strained. Energies have no zero-point, thermal or spin–orbit terms, and none is a barrier. Against measurements, r²SCAN+rVV10 overbound atoms on metals by a mean 12% of their bonds (28% for halogens), where RPBE erred by 5%, and its shifts of levels were off by 38%. Both missed our marks. No binding energy was checked on a semiconductor. A rebuilt layer's shift of levels depends on the structure that its search ended in, which all the methods share. In 76 such layers a second search moved it by a mean 22% (0.24 eV) in r²SCAN+rVV10, and by up to 2 eV, with a change of sign. It moved 78 plain overlayers' shifts by a mean 4%, and seven of those by 0.05 to 0.5 eV."], "members": [{"member": "bare GaAs(110), at 3.0 per nm²", "r²SCAN+rVV10": 0.76, "RPBE": 0.76, "rev-vdW-DF2": 0.74, "HSE06": 0.81}, {"member": "bare InP(110), at 2.7 per nm²", "r²SCAN+rVV10": 0.89, "RPBE": 0.88, "rev-vdW-DF2": 0.85, "HSE06": 0.94}], "agreement": {"margin": 0.03, "all methods": {"on_each_member's_sign": {"agree": 2, "disagree": 0}, "on_each_pair's_order": {"agree": 1, "disagree": 0}}, "RPBE against r²SCAN+rVV10": {"on_each_member's_sign": {"agree": 2, "disagree": 0}, "on_each_pair's_order": {"agree": 1, "disagree": 0}, "mean_difference": -0.005, "mean_absolute_difference_as_percent_of_the_mean_size": 0.6, "mean_absolute_difference_in_changes_between_members_as_percent_of_their_mean_size": 7.7}, "rev-vdW-DF2 against r²SCAN+rVV10": {"on_each_member's_sign": {"agree": 2, "disagree": 0}, "on_each_pair's_order": {"agree": 1, "disagree": 0}, "mean_difference": -0.03, "mean_absolute_difference_as_percent_of_the_mean_size": 3.6, "mean_absolute_difference_in_changes_between_members_as_percent_of_their_mean_size": 15.4}, "HSE06 against r²SCAN+rVV10": {"on_each_member's_sign": {"agree": 2, "disagree": 0}, "on_each_pair's_order": {"agree": 1, "disagree": 0}, "mean_difference": 0.05, "mean_absolute_difference_as_percent_of_the_mean_size": 6.1, "mean_absolute_difference_in_changes_between_members_as_percent_of_their_mean_size": 0.0}}}]}